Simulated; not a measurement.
{"formula": "CuIn2Se3S", "space_group": "P1", "property": "relaxed structure and formation energy", "method": {"name": "r²SCAN+rVV10", "program": "dft"}, "notes": ["A learned potential took the relaxation's first steps, and DFT finished it. No distortion of lower symmetry was looked for, except any that an order of spins or orbitals brings, so the crystal may be unstable against one.", "The hull is built from a list of measured and predicted phases of these elements, in the same method. Most of those were relaxed by a learned potential and then loosely by DFT, which in a few left the potential's cell as it was.", "In our tests the cohesive energies of 22 transition metals missed by 0.4 eV per atom on average, and a compound carries its elements' errors in proportion.", "The states at the Fermi level are averaged over about 0.1 eV.", "A label such as In1 counts that element's sites, in the structure's order.", "The formation energy is relative to fcc Cu, fcc In, trigonal Se and orthorhombic S₈.", "Our list of phases has no other structure of this formula, so none was compared."], "structure": {"cell": {"a": 5.543, "b": 5.551, "c": 6.858, "alpha": 66.82, "beta": 66.46, "gamma": 89.8}, "sites": [["Cu", "1a", 0, 0, 0], ["In", "1a", 0.5098, 0.4853, 0.0044], ["In", "1a", 0.7593, 0.2386, 0.5127], ["Se", "1a", 0.1411, 0.06, 0.2678], ["Se", "1a", 0.3426, 0.8582, 0.7431], ["Se", "1a", 0.6158, 0.6538, 0.2698], ["S", "1a", 0.9146, 0.3668, 0.7573]], "relaxed_in": "r²SCAN+rVV10", "before_relaxation": {"source": "a calculated one from the Open Quantum Materials Database", "space_group": "P1", "cell": {"a": 5.674, "b": 5.691, "c": 6.957, "alpha": 66.51, "beta": 66.26, "gamma": 89.42}, "sites": [["Cu", "1a", 0, 0, 0], ["In", "1a", 0.5091, 0.4868, 0.0035], ["In", "1a", 0.7573, 0.2428, 0.5116], ["Se", "1a", 0.1388, 0.069, 0.2638], ["Se", "1a", 0.3458, 0.8643, 0.7433], ["Se", "1a", 0.6177, 0.6562, 0.2651], ["S", "1a", 0.9055, 0.3598, 0.7615]]}}, "values": {"formation_energy_eV_per_atom": -0.506, "energy_above_hull_meV_per_atom": 70, "cohesive_energy_eV_per_atom": 3.45, "band_gap_eV": 0.0, "states_at_fermi_level_per_eV_per_atom": 0.73, "unenhanced_sommerfeld_coefficient_mJ_per_K2_per_mol_of_atoms": 1.72, "density_g_per_cm3": 5.34, "volume_Å3_per_atom": 24.98, "magnetic_order": "none", "dimensions_of_bonding": 3, "is_polar": true, "nearest_neighbours_Å": {"Cu–S": 2.26, "Cu–Se": 2.39, "In–S": 2.48}, "neighbours": {"Cu": "1 S at 2.26 Å and 3 Se (2 at 2.39 and 1 at 2.40 Å) [CuSSe₃ tetrahedron, angles 101 to 116°]", "In1 and In2": "1 S at 2.48 Å and 3 Se at 2.59 to 2.60 Å [InSSe₃ tetrahedron, angles 105 to 116°]", "Se1, Se2 and Se3": "1 Cu at 2.39 to 2.40 Å and 2 In at 2.59 to 2.60 Å", "S": "1 Cu at 2.26 Å and 2 In at 2.48 Å"}, "shortest_distances_of_other_pairs_Å": {"Cu–In": 3.82, "In–In": 3.88}, "lowest_mixture_of_other_formulas": [{"formula": "CuIn5Se8", "space_group": "C2", "share_of_atoms": 0.5, "formation_energy_eV_per_atom": -0.638, "structure_is_by_analogy": true}, {"formula": "CuInS2", "space_group": "I-42d", "share_of_atoms": 0.286, "formation_energy_eV_per_atom": -0.633, "structure_is_from": "the Materials Project"}, {"formula": "CuInSe2", "space_group": "I-42d", "share_of_atoms": 0.143, "formation_energy_eV_per_atom": -0.537, "structure_is_from": "the Materials Project"}, {"formula": "Se", "share_of_atoms": 0.071}], "energy_above_that_mixture_meV_per_atom": 70}, "notes_on_the_results": {"notes": ["Through its 3 Se and 1 S, Cu shares corners with 8 In. Through its 3 Se and 1 S, each In shares corners with 4 Cu and 4 In (In–S/Se–In 100 to 103°).", "No lower state came from starting with parallel or opposed spins."], "on_the_method": {"known_error": "On compounds with a large volume per atom in our tests, it missed measured formation enthalpies by 0.06 eV per atom and volumes by 1.7% on average. Its competing phases and elements may have used any of our builds. Put on one zero, their energies agreed within 0.13 meV per atom in nine of ten, but about one magnetic run in fifty ended in another state."}}, "run_times": {"relaxation_and_ground_state": ["The learned potential PET-MAD, first guess at the structure, which DFT may not use (7 atoms): 15 s on 4 vCPUs (AMD EPYC).", "r²SCAN+rVV10 single point (7 atoms, 4×4×4 k-mesh, spin-polarised): 43 s on 4 vCPUs (AMD EPYC).", "r²SCAN+rVV10 single point, 15 runs: from 9 s (7 atoms, 240 k-points, light settings) to 33 s (14 atoms, 5×5×5 k-mesh, spin-polarised, light settings) on 16 vCPUs (AMD EPYC), summing to 4.7 min.", "r²SCAN+rVV10 relaxation (7 atoms, 294 k-points, 5 steps): 25 s on 16 vCPUs (AMD EPYC).", "r²SCAN+rVV10 single point with band energies (7 atoms, 294 k-points, bands at 694 k-points): 28 s on 16 vCPUs (AMD EPYC).", "Together these used 92 vCPU-minutes."]}}